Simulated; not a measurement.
{"formula": "Li2Sr3Zn2P4", "space_group": "P-3m1", "property": "orbital make-up of the electronic states", "method": {"name": "r²SCAN, with Löwdin's projections of the states", "program": "our DFT code", "known_error": "In our tests on 61 crystals, our DFT code and VASP agreed within 0.05 eV on a centre and 1 point on a share nine times in ten, but another choice of orbitals often changes a share by 10 to 60% of itself, and typically moves a centre by 0.1 eV, or by 0.3 for an early metal's d and 0.7 for a metal's p."}, "notes": ["Our DFT code projects the states on free atoms' orbitals, made orthogonal by Löwdin's method, and our own script averages over energy, so counts and shares are approximate.", "A shell's centre is the mean energy of the middle 80% of its filled states, over all its element's atoms, and its marks are the means around their 10% and 90% points. Its count includes its share of the bonds, so a formally empty shell has one too.", "In our tests against measurement (in arXiv:1505.05245 and arXiv:2007.11150), r²SCAN put the d states of Zn and Cd 1.6 to 3.2 eV too high.", "Energies are from the valence-band top, and states are counted down to −17 eV. A shell may have gaps between its marks, so its centre is a mean and needn't be a level. Weight in a distant band can pull a mark far out, and the centre too.", "The shares of the highest filled and the lowest empty state are means over any states that are degenerate with them. Those within 0.3 eV can differ, since a flatter band nearby can outweigh that state.", "The empty d shell of Sr is projected on for the shares, and not for the counts.", "The d shell of Sr is wide enough to take in part of the neighbours' states, so its weight in the filled states can be too high."], "caution": "Some of these results are doubtful; see the notes after them.", "values": {"filled_shells": {"Zn 3d": {"electrons_per_atom": 10.0, "centre_eV": -7.15, "lower_mark_eV": -7.4, "upper_mark_eV": -6.9}, "P 3p": {"electrons_per_atom": 4.9, "centre_eV": -1.84, "lower_mark_eV": -4.1, "upper_mark_eV": -0.8}}, "shares_within_0.3_eV_of_the_valence_band_top_percent": {"P 3p": 89, "Sr 4d": 6, "Zn 3d": 1, "the rest": 3}, "shares_within_0.3_eV_of_the_conduction_band_bottom_percent": {"Sr 4d": 11, "P 3p": 7, "the rest": 81}, "shares_of_the_highest_filled_state_percent": {"P 3p": 95, "Zn 3d": 1, "the rest": 3}, "shares_of_the_lowest_empty_state_percent": {"Sr 4d": 11, "the rest": 88}}, "structure": {"cell": {"a": 4.23, "c": 15.178}, "sites": [["Li", "2d", "1/3", "2/3", 0.1354], ["Sr", "1a", 0, 0, 0], ["Sr", "2c", 0, 0, 0.2711], ["Zn", "2d", "1/3", "2/3", 0.5599], ["P", "2d", "1/3", "2/3", 0.3966], ["P", "2d", "1/3", "2/3", 0.8647]], "relaxed_in": "r²SCAN", "starting_structure": "a calculated one, made by putting other elements into a structure from the Materials Project or the Crystallography Open Database and relaxing it with the learned potential PET-OMat"}, "ground_state": {"method": "r²SCAN", "program": "our DFT code", "energy_above_hull_meV_per_atom": 20, "magnetic_order": "none"}, "notes_on_the_results": {"notes": ["The rest of the states lies in shells that aren't named, such as most elements' outer s, or in no orbital, as between the atoms. At the conduction-band bottom it is so large that the named shells are a poor description. Most metals' empty p shells aren't projected on, so their neighbours' counts and shares take in part of that weight.", "The remaining notes are on the crystal's structure and ground state.", "At its size, the gap in r²SCAN is typically 20 to 40% too narrow, by our tests, and can be under half the real one."]}, "run_times": {"this_property": ["Our DFT code, r²SCAN single point with density of states, 2 runs (11 atoms, 192 k-points, 900-point k-mesh for the density of states): 14 to 17 s each on 16 vCPUs (Intel Xeon).", "Of these, the runs added for the analysis of the shells (methods run: r²SCAN) used 3.7 vCPU-minutes.", "Of these, the runs added for the analysis of the band edges (methods run: r²SCAN) used 4.5 vCPU-minutes.", "A calculation may also rest on runs that weren't added for it."]}}